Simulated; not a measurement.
{"material": "amorphous SiO₂/largely crystalline HfO₂ with an oxide layer of 75% Be and 25% Tb", "family": "dipole layers between amorphous silica and largely crystalline hafnia", "design": {"dopant": "Be", "codopant": "Tb", "share": 25}, "added_cations_1e14_per_cm2": {"Be": 5.44, "Tb": 1.81}, "method": "Learned potentials made this structure. NEP89 quenched the two films, and PET-MAD relaxed them, and then, with every mass set to 25 u, melted the middle of the stack at 5000 K, held it at 3200 K for 4.5 ps, cooled it to 1400 K in 9 ps and then to 100 K, and relaxed it. r²SCAN in our DFT code at 500 eV (PAW, Γ point, dipole correction) then relaxed it for up to 12 steps, towards 0.12 eV/Å. Atoms tagged 0 stayed where the potentials put them, and those tagged 2 moved as one body. The undoped stacks' and crystalline oxides' values were calculated beforehand in our DFT code, with the same PAW files. A threshold shift is the vacuum step of a blank, which is the same stack with a layer of HfO₂, less this stack's. The learned potential is poor for open 4f shells, so it melted Y in place of Tb, and only the DFT relaxation tells the two apart. There Tb is trivalent, with its 4f electrons held in the core, so their levels are left out of the gap.", "check_against_measurements": "This method missed its check: for six elements, differences between mean shifts were 0.32 V off, where 0.25 was allowed and predicting no change gives 0.44. That supports a large change's direction, and not its size. The other quantities are unchecked. No measured shift was compared for Be. No measured shift was compared for Tb.", "limits": "There is no silicon channel, gate metal or fixed charge, and the layer was put at the interface by hand. The potentials have no explicit long-range electrostatics. PET-MAD's energies favour large dipoles more than r²SCAN's do, so it probably exaggerates differences between layers. The slab's free faces can set its gap. The melt's height is fixed by an assumed volume for each oxide, which the added thickness mostly repeats.", "note": "This is one small glass. Its step scatters from glass to glass by 0.6 to 1.2 V, depending on the layer, so only the mean of many is a prediction. A state's shares are as our DFT code divides it among the atoms, and another division would give other shares.", "caution": "Some of these results are doubtful; see the notes after them.", "zero_of_the_shifts": "The blank only adds HfO₂ to HfO₂, which should shift nothing, yet its vacuum step lies 0.26 ± 0.05 V from that of the stack with no layer, for an unknown cause. So the zero of these shifts is unsure by about that much, and those from the blank were mostly more negative than the measured ones. This layer's mean shift is negative from the blank and positive from the stack with no layer, so the calculation doesn't show which way it moves a threshold.", "threshold_shift_of_all_cells_V": {"mean": -0.131, "standard_error": 0.073, "cells": 128, "mean_from_the_stack_with_no_layer": 0.133}, "r2SCAN": {"vacuum_step_hafnia_less_silica_eV": -2.293, "slab_gap_eV": 3.829, "highest_filled_state_shares": {"O": 0.95, "Si": 0.03, "Hf": 0.0, "Tb": 0.02, "Be": 0.0}, "lowest_empty_state_shares": {"O": 0.39, "Si": 0.0, "Hf": 0.61, "Tb": 0.0, "Be": 0.0}, "threshold_shift_V": 1.295, "largest_force_left_eV_per_angstrom": 0.097, "dopants": {"Be": {"effective_coordination_number": 3.31, "oxygen_bond_angstrom": 1.581, "share_of_its_oxygens_on_Si": 0.61, "share_of_its_oxygens_on_Hf": 0.67}, "Tb": {"effective_coordination_number": 4.61, "oxygen_bond_angstrom": 2.264, "share_of_its_oxygens_on_Si": 0.7, "share_of_its_oxygens_on_Hf": 0.5}}, "Si_O_Si_bridges": 37, "oxygens_on_one_Si": 23, "O_O_bonds": 0}, "structure_from_the_learned_potentials": {"cell_angstrom": [10.5, 10.5, 28.0], "elements": "O O Si Si Si Si O Si O O O Si O O O O O O O O Si Si Si Si O O O O O O O Si O O O O O O Si O Si O O O Si Si Si Si O O Si Si Si O O O Si O O O O O O Si Si Si O O O O O O Hf O O O Hf O Hf O O Hf Hf O Hf O O O O Hf O Hf Hf O O O O O O O O O O O O O O O O Hf O O Hf Hf O Hf O O O O Hf Hf Hf O Hf Hf Hf Hf O O O O O O Hf O O O O Hf Hf O O Hf Tb Be O Be Tb O O O Be Be O Be O O Be O O", "tags": "01000011111001110101001001000010001001101101101111101111101100010011000011211122222122212221112211222121211111121222211212121221121122211211212111111111111111111", "positions_angstrom": [[1.488, 1.186, 6.979], [1.611, 2.37, 13.813], [5.208, 3.607, 6.324], [2.001, 6.512, 8.544], [0.108, 1.765, 7.674], [2.524, 10.424, 6.754], [8.279, 3.413, 11.676], [2.355, 4.562, 17.552], [3.808, 1.441, 10.045], [10.395, 6.723, 14.242], [6.522, 5.378, 11.827], [10.142, 4.735, 7.974], [2.964, 9.984, 8.272], [9.915, 9.517, 10.489], [4.009, 7.096, 11.886], [4.316, 8.788, 17.755], [0.076, 7.246, 5.18], [8.005, 0.795, 10.548], [6.92, 10.474, 6.192], [0.256, 9.608, 13.155], [5.449, 0.636, 6.526], [6.545, 5.991, 6.465], [3.45, 5.803, 10.971], [3.738, 6.014, 6.188], [5.057, 3.62, 7.94], [6.705, 3.769, 9.774], [7.717, 6.801, 5.709], [5.443, 2.107, 5.847], [2.614, 6.814, 5.356], [1.752, 9.341, 5.822], [2.367, 6.656, 10.09], [5.653, 4.68, 9.003], [9.348, 0.839, 7.165], [1.266, 7.563, 7.548], [4.306, 9.418, 10.372], [9.539, 5.99, 7.153], [3.376, 6.123, 7.773], [1.873, 8.776, 11.305], [0.651, 9.811, 11.555], [9.103, 8.836, 6.295], [3.487, 8.736, 11.631], [0.194, 1.822, 9.242], [10.342, 3.314, 7.194], [5.903, 2.753, 12.099], [6.728, 3.891, 11.35], [9.23, 7.217, 6.109], [9.457, 5.602, 13.648], [6.907, 9.308, 12.337], [4.647, 5.394, 9.975], [9.385, 4.495, 9.461], [9.556, 4.285, 11.038], [4.172, 0.146, 9.151], [4.223, 6.362, 15.559], [7.862, 5.802, 14.185], [5.95, 0.137, 12.514], [9.579, 1.551, 13.323], [0.146, 2.772, 13.284], [7.96, 9.428, 8.389], [9.555, 5.601, 11.972], [0.246, 3.21, 11.577], [6.523, 4.466, 5.898], [3.907, 4.44, 5.76], [3.986, 0.092, 6.006], [8.337, 9.802, 9.992], [1.427, 7.761, 5.932], [8.323, 10.082, 6.963], [3.057, 4.45, 11.708], [3.549, 9.332, 13.13], [5.176, 6.732, 5.998], [1.083, 5.178, 8.584], [6.45, 5.825, 8.116], [5.37, 0.556, 8.145], [7.501, 2.034, 18.745], [2.152, 8.104, 18.778], [7.584, 4.309, 20.998], [0.632, 8.626, 16.763], [5.851, 6.292, 13.38], [9.382, 5.74, 19.248], [7.585, 8.09, 22.377], [0.59, 6.844, 20.795], [4.085, 4.315, 21.007], [5.836, 5.426, 21.281], [4.083, 8.093, 22.382], [9.515, 8.175, 18.638], [5.835, 0.182, 21.289], [0.585, 4.314, 21.007], [9.335, 1.544, 22.77], [4.276, 1.672, 14.055], [2.334, 1.549, 22.777], [4.085, 2.845, 22.401], [5.835, 1.546, 22.767], [0.526, 6.812, 18.569], [9.398, 9.772, 17.374], [3.678, 5.781, 17.018], [2.335, 9.241, 22.814], [2.335, 3.994, 22.82], [5.856, 6.638, 15.579], [9.118, 10.346, 15.392], [9.331, 3.99, 22.819], [0.588, 9.568, 20.997], [4.077, 1.596, 20.814], [7.485, 0.935, 17.03], [2.333, 6.799, 22.76], [3.419, 7.752, 15.267], [7.583, 1.592, 20.812], [7.368, 8.815, 17.543], [5.78, 3.063, 18.638], [5.841, 6.302, 19.043], [8.075, 6.025, 16.941], [7.617, 1.445, 12.453], [3.94, 0.973, 17.109], [4.073, 6.844, 20.796], [2.308, 9.76, 17.536], [0.587, 8.091, 22.382], [5.837, 9.237, 22.809], [2.335, 0.187, 21.295], [7.585, 9.564, 20.991], [2.541, 10.161, 15.453], [8.252, 9.971, 12.955], [4.083, 9.568, 20.997], [3.99, 7.021, 18.73], [0.585, 2.844, 22.402], [5.799, 10.013, 17.178], [9.336, 6.794, 22.749], [0.435, 1.956, 18.777], [9.335, 5.425, 21.281], [2.334, 5.431, 21.286], [4.094, 2.018, 18.791], [5.768, 0.499, 19.095], [5.838, 3.991, 22.82], [9.262, 2.944, 18.519], [2.392, 0.493, 19.198], [5.833, 6.797, 22.748], [0.587, 1.596, 20.814], [7.585, 2.842, 22.398], [2.52, 5.542, 19.115], [9.305, 0.433, 19.12], [9.334, 9.235, 22.807], [5.296, 9.981, 15.221], [7.798, 6.947, 18.578], [9.336, 0.181, 21.29], [1.248, 0.825, 11.457], [7.583, 6.838, 20.793], [2.862, 1.752, 15.339], [1.264, 8.296, 14.617], [9.517, 10.372, 13.816], [4.212, 5.448, 14.235], [0.597, 1.88, 10.626], [3.592, 2.316, 11.963], [0.988, 5.371, 17.21], [9.989, 4.073, 13.989], [7.312, 8.824, 10.839], [5.593, 0.681, 14.144], [3.91, 9.308, 14.678], [2.801, 3.511, 16.326], [7.364, 6.154, 15.678], [7.013, 1.442, 14.437], [6.289, 8.129, 13.188], [7.92, 0.862, 15.501], [2.22, 3.142, 18.617], [0.653, 0.676, 17.275]]}, "structure_after_r2SCAN": {"cell_angstrom": [10.5, 10.5, 28.0], "elements": "O O Si Si Si Si O Si O O O Si O O O O O O O O Si Si Si Si O O O O O O O Si O O O O O O Si O Si O O O Si Si Si Si O O Si Si Si O O O Si O O O O O O Si Si Si O O O O O O Hf O O O Hf O Hf O O Hf Hf O Hf O O O O Hf O Hf Hf O O O O O O O O O O O O O O O O Hf O O Hf Hf O Hf O O O O Hf Hf Hf O Hf Hf Hf Hf O O O O O O Hf O O O O Hf Hf O O Hf Tb Be O Be Tb O O O Be Be O Be O O Be O O", "tags": "01000011111001110101001001000010001001101101101111101111101100010011000011211122222122212221112211222121211111121222211212121221121122211211212111111111111111111", "positions_angstrom": [[1.488, 1.186, 6.979], [1.693, 2.405, 13.722], [5.208, 3.607, 6.324], [2.001, 6.512, 8.544], [0.108, 1.765, 7.674], [2.524, 10.424, 6.754], [8.354, 3.48, 11.644], [2.542, 4.782, 17.389], [3.819, 1.454, 10.022], [10.575, 6.786, 14.152], [6.649, 5.47, 11.718], [10.142, 4.735, 7.974], [2.964, 9.984, 8.272], [9.97, 9.527, 10.448], [4.071, 7.127, 11.837], [4.565, 9.028, 17.688], [0.076, 7.246, 5.18], [8.069, 0.816, 10.5], [6.92, 10.474, 6.192], [0.329, 9.666, 13.098], [5.449, 0.636, 6.526], [6.545, 5.991, 6.465], [3.453, 5.828, 10.976], [3.738, 6.014, 6.188], [5.057, 3.62, 7.94], [6.747, 3.777, 9.73], [7.717, 6.801, 5.709], [5.443, 2.107, 5.847], [2.614, 6.814, 5.356], [1.752, 9.341, 5.822], [2.372, 6.663, 10.087], [5.653, 4.68, 9.003], [9.348, 0.839, 7.165], [1.266, 7.563, 7.548], [4.352, 9.436, 10.358], [9.539, 5.99, 7.153], [3.376, 6.123, 7.773], [1.929, 8.787, 11.283], [0.714, 9.839, 11.495], [9.103, 8.836, 6.295], [3.539, 8.75, 11.605], [0.174, 1.827, 9.237], [10.342, 3.314, 7.194], [5.974, 2.844, 12.063], [6.809, 3.961, 11.294], [9.23, 7.217, 6.109], [9.617, 5.675, 13.571], [6.966, 9.379, 12.312], [4.641, 5.33, 10.009], [9.378, 4.519, 9.439], [9.635, 4.332, 10.995], [4.172, 0.146, 9.151], [4.417, 6.443, 15.481], [8.024, 5.886, 14.08], [6.015, 0.218, 12.459], [9.66, 1.619, 13.222], [0.234, 2.831, 13.201], [7.96, 9.428, 8.389], [9.686, 5.658, 11.904], [0.327, 3.253, 11.514], [6.523, 4.466, 5.898], [3.907, 4.44, 5.76], [3.986, 0.092, 6.006], [8.389, 9.81, 9.962], [1.427, 7.761, 5.932], [8.323, 10.082, 6.963], [3.023, 4.512, 11.755], [3.589, 9.327, 13.116], [5.176, 6.732, 5.998], [1.083, 5.178, 8.584], [6.45, 5.825, 8.116], [5.37, 0.556, 8.145], [7.758, 2.318, 18.578], [2.395, 8.36, 18.666], [7.815, 4.644, 20.842], [0.825, 8.81, 16.699], [6.008, 6.352, 13.296], [9.613, 6.026, 19.089], [7.816, 8.425, 22.221], [0.821, 7.178, 20.64], [4.316, 4.65, 20.852], [6.066, 5.761, 21.125], [4.314, 8.428, 22.227], [9.705, 8.468, 18.561], [6.066, 0.517, 21.134], [0.816, 4.649, 20.851], [9.565, 1.879, 22.614], [4.376, 1.77, 13.999], [2.565, 1.884, 22.621], [4.315, 3.18, 22.245], [6.066, 1.881, 22.611], [0.743, 7.103, 18.394], [9.598, 10.011, 17.268], [3.935, 5.829, 16.949], [2.566, 9.576, 22.658], [2.566, 4.329, 22.664], [6.044, 6.696, 15.504], [9.281, 10.515, 15.296], [9.562, 4.324, 22.663], [0.818, 9.903, 20.841], [4.308, 1.931, 20.658], [7.704, 1.177, 16.905], [2.564, 7.134, 22.605], [3.607, 7.838, 15.286], [7.814, 1.926, 20.656], [7.563, 9.072, 17.443], [6.035, 3.336, 18.433], [6.066, 6.525, 18.919], [8.359, 6.342, 16.772], [7.692, 1.519, 12.363], [4.16, 1.207, 16.979], [4.304, 7.179, 20.641], [2.535, 9.977, 17.45], [0.818, 8.426, 22.226], [6.068, 9.572, 22.653], [2.566, 0.522, 21.139], [7.816, 9.899, 20.835], [2.744, 10.269, 15.388], [8.31, 10.042, 12.928], [4.314, 9.903, 20.841], [4.21, 7.239, 18.585], [0.816, 3.179, 22.246], [6.0, 10.27, 17.059], [9.567, 7.129, 22.593], [0.682, 2.219, 18.601], [9.566, 5.76, 21.125], [2.565, 5.766, 21.13], [4.356, 2.303, 18.631], [5.989, 0.802, 18.956], [6.069, 4.326, 22.664], [9.516, 3.211, 18.316], [2.606, 0.791, 19.048], [6.064, 7.132, 22.592], [0.817, 1.931, 20.659], [7.816, 3.177, 22.242], [2.67, 5.854, 18.989], [9.557, 0.737, 18.968], [9.564, 9.57, 22.651], [5.436, 10.093, 15.136], [8.014, 7.216, 18.424], [9.567, 0.516, 21.134], [1.318, 0.844, 11.392], [7.814, 7.173, 20.637], [2.953, 1.878, 15.263], [1.443, 8.386, 14.524], [9.607, 10.458, 13.722], [4.364, 5.538, 14.156], [0.652, 1.903, 10.586], [3.65, 2.389, 11.918], [1.222, 5.658, 17.032], [10.106, 4.132, 13.93], [7.375, 8.848, 10.836], [5.699, 0.793, 14.067], [4.055, 9.399, 14.639], [2.85, 3.676, 16.162], [7.564, 6.301, 15.553], [7.116, 1.552, 14.355], [6.33, 8.214, 13.172], [8.098, 1.046, 15.382], [2.481, 3.436, 18.51], [0.914, 0.934, 17.094]]}, "notes_on_the_results": {"known_limit": "Where our DFT code holds a lanthanide's 4f shell in the core, it uses pslibrary's PAW files with an added f projector. That projector was set by agreement with VASP, so a repeat in VASP isn't wholly independent. "}, "run_times": ["melt and quench of 2 cells with the learned potential PET-MAD, 64 runs (161 atoms): 2,638 to 6,477 s each on 4 vCPUs (AMD EPYC, Intel Xeon).", "r²SCAN relaxation in our DFT code, 128 runs (161 atoms): 132 to 972 s each on 16 vCPUs (AMD EPYC, Intel Xeon).", "HSE06 single point in our DFT code, 4 runs (161 atoms): 801 to 875 s each on 16 vCPUs (AMD EPYC, Intel Xeon)."]}